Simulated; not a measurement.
{"formula": "Mg2Ta2O7", "space_group": "P-1", "property": "electric field gradients and quadrupole couplings", "method": {"name": "r²SCAN", "program": "dft", "known_error": "In our tests on 74 crystals, 83 quadrupole couplings of various elements lay typically 10% from the measured ones, and within 25% four times in five, though small ones can be far off."}, "notes": ["The gradients are for atoms at rest. Vzz is the tensor's principal value of largest size. A coupling is the size of eQVzz/h, for the isotope's tabulated quadrupole moment Q (Stone, IAEA, INDC(NDS)-0833, 2021). A site's number counts its element's sites in the structure's order.", "Spin–orbit coupling is left out, which can move the gradients at and beside Ta. In our tests it moved some heavy elements' by next to nothing, and Bi's in Bi₂Se₃ by over half.", "The remaining notes are on the crystal's structure and ground state.", "In a wide-gap oxide of Ti, V, Nb, Ta, Mo or W, the gap in r²SCAN is typically 0 to 15% below the measured edge of absorption, by our tests."], "caution": "Some of these results are doubtful; see the notes after them.", "values": {"sites": {"Mg": {"Vzz_1e21_V_per_m2": 1.86, "asymmetry": 0.75, "Vzz_axis": "at 84° to its shortest bond (to O)", "isotope": "25Mg", "quadrupole_coupling_size_MHz": 8.95, "highest_NQR_line_MHz": 2.47}, "Ta": {"Vzz_1e21_V_per_m2": -9.34, "asymmetry": 0.86, "isotope": "181Ta", "quadrupole_coupling_size_MHz": 716, "highest_NQR_line_MHz": 141}, "O1": {"Vzz_1e21_V_per_m2": -1.85, "asymmetry": 0.65, "isotope": "17O", "quadrupole_coupling_size_MHz": 1.15, "highest_NQR_line_MHz": 0.322}, "O2": {"Vzz_1e21_V_per_m2": 0.76, "asymmetry": 0.42, "isotope": "17O", "quadrupole_coupling_size_MHz": 0.473, "highest_NQR_line_MHz": 0.138}, "O3": {"Vzz_1e21_V_per_m2": 0.75, "asymmetry": 0.67, "isotope": "17O", "quadrupole_coupling_size_MHz": 0.465, "highest_NQR_line_MHz": 0.13}, "O4": {"Vzz_1e21_V_per_m2": -2.44, "asymmetry": 0.27, "isotope": "17O", "quadrupole_coupling_size_MHz": 1.51, "highest_NQR_line_MHz": 0.447}}}, "structure": {"cell": {"a": 5.26, "b": 5.095, "c": 5.429, "alpha": 102.3, "beta": 101.92, "gamma": 92.88}, "sites": [["Mg", "2i", 0.034, 0.3414, 0.252], ["Ta", "2i", 0.4194, 0.2073, 0.8087], ["O", "1f", 0.5, 0, 0.5], ["O", "2i", 0.1254, 0.3201, 0.6163], ["O", "2i", 0.2594, 0.9268, 0.9398], ["O", "2i", 0.3279, 0.4743, 0.1276]], "relaxed_in": "r²SCAN", "starting_structure": "a guess, made by putting other elements into another crystal's structure, and relaxing or resizing it with learned potentials"}, "ground_state": {"method": "r²SCAN", "program": "dft", "energy_above_hull_meV_per_atom": 41, "magnetic_order": "none"}, "notes_on_the_results": {"notes": ["Where the asymmetry is near 1, Vzz's sign and axis say little.", "The remaining notes are on the crystal's structure and ground state.", "The crystal's relaxation began in space group P-1 with 22 atoms in the primitive cell, and ended within 0.03 Å of a smaller cell in that group."]}, "run_times": {"this_property": ["r²SCAN single point with electric field gradients (11 atoms, 280 k-points): 7 s on 16 vCPUs (AMD EPYC)."]}}